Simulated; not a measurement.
{"formula": "RbCaF3", "space_group": "Pm-3m", "property": "relaxed structure and ground state", "method": {"name": "r²SCAN+D4", "program": "dft", "in_general": "The crystal is relaxed with density functional theory in a plane-wave PAW code, using r²SCAN+D4, with spin. That is r²SCAN, a meta-GGA functional, with the D4 correction for dispersion forces. DFT starts from a learned potential's guess (PET-MAD or PET-OMat) where that lies near the starting structure, and from the starting structure too where the guess goes far. A few collinear magnetic orders are tried wherever a moment survives, and the relaxation keeps the starting symmetry unless such an order lowers it. All this is at 0 K, for perfectly ordered crystals, without zero-point energy, spin–orbit coupling or a Hubbard U. D4 adds an attraction between pairs of atoms, whose strength goes by their elements, their numbers of neighbours and their estimated charges, and a term for triples. For many elements the pairs' strength can change abruptly with the number of neighbours, which put steps of up to 40 meV per atom in the energies of their measured crystals as we scaled the cells. Such steps turned up with Be, Na, Mg, K, Ca, Cr, Mn, Fe, Co, Ni, Rb, Sr, Tc, Ru, Pd, In, Sn, Cs, Ba, Eu, Re, Os, Tl and Pb, though seldom with some of them. Smaller ones, of up to about 7 meV per atom, also turned up with some of the other elements, most often Mo and W."}, "notes": ["The dispersion term of r²SCAN+D4 can change abruptly with an atom's number of neighbours. As we scaled measured crystals' cells, this put steps of up to 25 meV per atom in the energies of some with Ca, and of up to 11 meV per atom in the energies of some with Rb. We didn't check this crystal or its elements' references for such a step. One could make its cell and energy wrong."], "structure": {"cell": {"a": 4.442}, "sites": [["Rb", "1a", 0, 0, 0], ["Ca", "1b", 0.5, 0.5, 0.5], ["F", "3c", 0, 0.5, 0.5]], "relaxed_in": "r²SCAN+D4", "starting_structure": "a measured one from the Crystallography Open Database", "before_relaxation": {"space_group": "Pm-3m", "cell": {"a": 4.445}, "sites": [["Rb", "1a", 0, 0, 0], ["Ca", "1b", 0.5, 0.5, 0.5], ["F", "3c", 0, 0.5, 0.5]]}}, "values": {"volume_Å3_per_atom": 17.53, "density_g_per_cm3": 3.46, "formation_energy_eV_per_atom": -3.737, "band_gap_eV": 7.47, "least_direct_gap_eV": 7.59, "magnetic_order": "none"}, "measured": ["Measured at an unlisted temperature: a = 4.445 Å (Journal of Physics C 14, 1713, 1981; COD 1530112). The relaxed volume is 0.2% smaller."], "notes_on_the_results": {"notes": ["Relaxed RbCaF₃: space group Pm-3m, 5 atoms in the primitive cell, 17.53 Å³ per atom, 3.46 g/cm³", "Neighbours: Rb has 12 F at 3.14 Å [RbF₁₂ cuboctahedron]. Ca has 6 F at 2.22 Å [CaF₆ octahedron]. F has 2 Ca at 2.22 Å (180° apart) and 4 Rb at 3.14 Å. The shortest Rb–Ca distance is 3.85 Å.", "Formation energy: −3.737 eV per atom, from bcc Rb (space group Im-3m), fcc Ca (space group Fm-3m) and F₂ molecules.", "Magnetism: no moments survive from a start with parallel spins.", "Band gap (r²SCAN+D4): 7.47 eV, indirect, from R to Γ. The least direct gap is 7.59 eV, at Γ."]}, "run_times": {"this_calculation": ["r²SCAN+D4 single point, 2 runs (5 atoms): 3 s (500 k-points) and 5 s (5×5×5 k-mesh, spin-polarised) on 4 vCPUs (Intel Xeon).", "r²SCAN+D4 relaxation (5 atoms, 5×5×5 k-mesh, 4 steps): 5 s on 4 vCPUs (Intel Xeon).", "r²SCAN+D4 single point with band energies, 2 runs (5 atoms, 5×5×5 k-mesh): 3 s (bands at 4 k-points) and 4 s (bands at 49 k-points) on 4 vCPUs (Intel Xeon).", "Together these used 80 vCPU-seconds."]}}